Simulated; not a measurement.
{"formula": "Cs2HgMnCl6", "space_group": "Fm-3m", "property": "effective masses", "method": {"name": "r²SCAN+U+rVV10 without spin–orbit coupling or phonons, as the bare bands' conductivity masses, averaged over each edge's carriers at 300 K", "program": "The DFT code and BoltzTraP2 26.3.1", "known_error": "We have no test on magnets, whose masses depend strongly on the functional and the U."}, "notes": ["The distance to the next band is the least at one k-point, among the states within 0.1 eV of the edge.", "The masses are averaged over magnetic domains.", "The moments are held in their order, which a real crystal may have lost at 300 K. Another order, even of nearly the same energy, can halve or double a heavy mass.", "These masses can depend strongly on the U, and with the same U two codes differed by a quarter in one of our tests. Real carriers in such a crystal may hop as small polarons, which are left out.", "The remaining notes are on the crystal's structure and ground state.", "In our tests on five chlorides and bromides, the gap in r²SCAN with a U was up to 1.5 eV too narrow.", "r²SCAN+U+rVV10 can choose the wrong magnetic order, or give one to a crystal that really has none."], "caution": "Some of these results are doubtful; see the notes after them.", "values": {"electron_mass_mₑ": 0.32, "electron_density_of_states_mass_mₑ": 0.31, "effective_density_of_conduction_states_at_300_K_per_cm3": 4.3e+18, "distance_to_the_next_conduction_band_of_its_spin_eV": 1.41, "hole_mass_mₑ": 0.59, "hole_density_of_states_mass_mₑ": 1.4, "effective_density_of_valence_states_at_300_K_per_cm3": 4e+19, "distance_to_the_next_valence_band_of_its_spin_eV": 0.65}, "structure": {"cell": {"a": 10.358}, "sites": [["Cs", "8c", 0.25, 0.25, 0.25], ["Hg", "4a", 0, 0, 0], ["Mn", "4b", 0.5, 0.5, 0.5], ["Cl", "24e", 0.257, 0, 0]], "relaxed_in": "r²SCAN+U+rVV10 (U = 1.7 eV on Mn)", "starting_structure": "a calculated one from the Alexandria database"}, "ground_state": {"method": "r²SCAN+U+rVV10", "program": "dft", "energy_above_hull_meV_per_atom": 7, "magnetic_order": "antiferromagnetic"}, "notes_on_the_results": {"notes": ["The gap of these bands, 1.01 eV, is well under HSE06's, 1.70, so their edges may be other states than the real ones, or have other shapes.", "The magnetic cell is twice as large as the crystal's primitive cell. That folds the bands, so the next band can be the same one, brought from another wavevector.", "The remaining notes are on the crystal's structure and ground state.", "The crystal's relaxation began in space group I4/mmm with 10 atoms in the primitive cell, and ended within 0.03 Å of the higher symmetry of space group Fm-3m."]}, "run_times": {"this_property": ["r²SCAN+U+rVV10 single point with band energies, 7 runs (20 atoms, 72 k-points, spin-polarised): from 9 s (bands at 1 k-point) to 72 s (bands at 320 k-points) on 16 vCPUs, summing to 4.4 min.", "BoltzTraP2, band interpolation and Boltzmann transport (20 atoms, 4 bands, 409 irreducible k-points): 11 s on 4 vCPUs (Intel Xeon).", "Together these used 71 vCPU-minutes."]}}